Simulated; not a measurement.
{"molecule": "Si(iPr)F3", "what": "The cross section and rate for the ionisation of trifluoro(isopropyl)silane by electrons, with its polarisability, in the gas", "formula": "C3H7F3Si", "ligands": {"iPr": "isopropyl"}, "about": "Each species is calculated as one molecule in vacuum, in its lowest form found. Molecules are chosen to fill series, and some have never been made.", "series": ["The ions of SiF3X, in the gas", "The ions of Si(iPr)X3, in the gas", "The ions of Si(iPr)₄₋ₙFₙ, in the gas"], "method": {"structure": "The lowest form found of the neutral, a singlet, from starts that the learned potential OrbMol-v2 proposed. It was relaxed in ωB97X-D3(BJ), in PySCF.", "cross_section": "The binary-encounter-Bethe (BEB) model of Kim and Rudd (Phys. Rev. A 50, 3954), a formula with no fitted constant, on the binding and kinetic energies of Hartree–Fock orbitals from PySCF 2.15.1. Those are in def2-TZVP. The level with the largest share (98%) of the orbital that ωB97X-D3(BJ)'s ion lacks is moved to ωB97M-V's vertical ionisation energy, as is any that lies above that, and the others keep Hartree–Fock's energies, which are often too deep. The rates depend strongly on those levels, so they're rougher than the peak. It's the total over all the ions that a collision gives, but leaves out excitation followed by autoionisation. Orbitals of like energies are listed together. Atoms beyond Ne have that basis uncontracted, and SBKJC core potentials, after Huo and Kim (Chem. Phys. Lett. 319, 576). Ionisation from those cores is left out.", "on_G₀W₀'s_levels": "The same sum, on ωB97X-D3(BJ)'s orbitals in that basis, with their binding energies from PySCF's G₀W₀ (density-fitted, by analytic continuation), and with no level moved. Each estimates a band of the photoelectron spectrum, without spin–orbit coupling, though beyond about 20 eV a real band often breaks up into satellites. Levels that DFT puts deeper than 40 eV only keep DFT's energies, and are marked so. A level's make-up is Löwdin's, in the free atoms' orbitals.", "dipole_and_polarisability": "ωB97M-V without its VV10 term, in PySCF, with all electrons in x2c-TZVPPall and diffuse functions. The polarisability is the electronic part alone, from the dipole in small static fields."}, "checks_against_measurements": ["On 13 measured peak cross sections of main-group molecules (etchants, CO2 and halides of Si, Ga, Ge and Sn), BEB on Hartree–Fock's levels is off by a mean of 1.54 Å² (20.6%), and it misses the limits that were set beforehand (20% in values, 50% in their differences, and 85% of those with the right sign). Its mean signed error is -9.8%, and its largest is 3.71 Å². Its differences between related molecules are 38% off, and 10 of the 11 that are clearly not zero have the right sign. On those 13, BEB on G₀W₀'s levels is off by 22.7%, and misses the limits too. On 7 more (alcohols, oxides of nitrogen and C2H2), which are too few to judge, the two are off by 12.5% and 20.6%, or 16.1% and 19.5% with a rough value for SiMe4.", "The rates, and the cross sections away from the peak, aren't checked.", "On 240 measured photoelectron bands up to 20 eV, of 50 small closed-shell molecules with no metal (matched in order), G₀W₀ is off by a mean of 0.24 eV (1.6%) and at most 1.0 eV, which passes the limit of 3% that was set beforehand. On 58 measured first bands of closed shells, many with heavy atoms, G₀W₀ is off by a mean of 0.15 eV (1.3%) and at most 0.5 eV, which passes the limit of 3% that was set beforehand. Radicals' aren't checked.", "On 16 measured polarisabilities (of hydrides, halides, three metallocenes and OsO4), ωB97M-V is off by a mean of 0.31 Å³ (3.6%), which passes the limit of 6% that was set beforehand, as do its trends. It had no case like this one, so this counts as unchecked."], "vertical_ionisation_energy_eV": {"ωB97M-V": 11.35, "PBE0-D3(BJ)": 11.14, "r²SCAN-D4": 10.89, "B2GP-PLYP-D3(BJ)": 11.4, "CCSD(T)": 11.55}, "Hartree–Fock_orbitals_[binding_eV,kinetic_eV,electrons]": [[12.4, 35.0, 2, "moved to the ionisation energy"], [13.7, 31.9, 4], [15.0, 27.3, 2], [15.6, 30.2, 2], [16.7, 31.2, 2], [17.1, 38.1, 2], [17.6, 88.2, 2], [18.1, 81.2, 4], [18.8, 80.4, 4], [19.4, 67.2, 2], [20.1, 76.8, 4], [21.6, 57.5, 2], [22.9, 44.6, 2], [25.8, 34.8, 2], [29.4, 34.1, 2], [43.8, 102.5, 6], [305.9, 435.9, 6], [715.8, 1013.4, 6]], "BEB_cross_section_Å²": {"12 eV": 0.0595, "15 eV": 0.509, "20 eV": 2.35, "30 eV": 6.42, "50 eV": 10.5, "70 eV": 11.9, "100 eV": 12.2, "200 eV": 10.4, "500 eV": 6.48, "1000 eV": 4.03}, "its_peak": {"eV": 92, "Å²": 12.2}, "BEB_rate_coefficient_for_Maxwellian_electrons_m³_per_s": {"kT = 2 eV": {"value": 8.2e-17, "with_the_methods'_highest_and_lowest_ionisation_energies": [7.6e-17, 9.7e-17]}, "kT = 3 eV": {"value": 9.7e-16, "with_the_methods'_highest_and_lowest_ionisation_energies": [9.3e-16, 1.1e-15]}, "kT = 5 eV": {"value": 8.8e-15, "with_the_methods'_highest_and_lowest_ionisation_energies": [8.7e-15, 9.3e-15]}, "kT = 10 eV": {"value": 6.1e-14, "with_the_methods'_highest_and_lowest_ionisation_energies": [6.1e-14, 6.3e-14]}}, "on_G₀W₀'s_levels": {"G₀W₀_levels_[binding_eV,kinetic_eV,electrons,make-up]": [[11.7, 38.3, 2, "54% C 2p, 22% H 1s"], [13.0, 32.8, 4, "66% C 2p, 31% H 1s"], [14.3, 29.5, 2, "58% C 2p, 37% H 1s"], [14.7, 43.2, 2, "55% C 2p, 22% F 2p"], [15.6, 44.9, 2, "45% C 2p, 32% F 2p"], [15.6, 84.4, 4, "92% F 2p"], [15.9, 74.7, 2, "79% F 2p"], [16.4, 72.4, 2, "79% F 2p"], [16.5, 48.1, 2, "41% F 2p, 40% C 2p"], [16.6, 80.6, 2, "96% F 2p"], [17.4, 55.3, 2, "56% F 2p, 25% C 2p"], [18.1, 75.0, 4, "84% F 2p"], [19.6, 61.5, 2, "58% F 2p"], [20.6, 39.3, 2, "26% C 2s, 23% C 2p"], [23.0, 35.8, 2, "48% C 2s, 33% H 1s"], [25.6, 35.0, 2, "62% C 2s, 21% H 1s"], [37.6, 105.7, 4, "88% F 2s"], [38.4, 96.9, 2, "82% F 2s"], [279.9, 435.5, 6, "99% C 1s", "DFT's"], [674.0, 1012.8, 6, "100% F 1s", "DFT's"]], "BEB_cross_section_Å²": {"12 eV": 0.022, "15 eV": 0.612, "20 eV": 3.04, "30 eV": 7.65, "50 eV": 12.0, "70 eV": 13.5, "100 eV": 13.7, "200 eV": 11.6, "500 eV": 7.2, "1000 eV": 4.47}, "its_peak": {"eV": 90, "Å²": 13.7}, "BEB_rate_coefficient_for_Maxwellian_electrons_m³_per_s": {"kT = 2 eV": 9.5e-17, "kT = 3 eV": 1.2e-15, "kT = 5 eV": 1.1e-14, "kT = 10 eV": 7.3e-14}, "agreement": "Its first level, at 11.72 eV, is 3% above ωB97M-V's vertical ionisation energy. Its peak is 13% above that on Hartree–Fock's levels, and its rate at kT = 3 eV is 22% above theirs."}, "in_ωB97M-V": {"dipole_moment_D": 2.58, "mean_polarisability_Å³": 8.9}, "atoms_in_ωB97X-D3(BJ)_Å": "Si 0.000 0.000 0.000; C 0.978 -2.572 -0.410; C -0.300 -1.730 -0.551; C -1.485 -2.343 0.213; H 1.291 -2.641 0.645; H 0.806 -3.598 -0.773; H 1.817 -2.147 -0.982; H -0.565 -1.664 -1.623; H -2.407 -1.755 0.084; H -1.685 -3.367 -0.142; H -1.272 -2.401 1.293; F 0.401 0.058 1.535; F 1.176 0.689 -0.812; F -1.286 0.912 -0.177", "run_times": ["ωB97X-D3(BJ) relaxations of a neutral species, with its vibrations, and its single points in four functionals and with spin–orbit coupling, and its ions at that structure, its Hartree–Fock orbitals and its dipole in small fields, in PySCF (14 atoms): 510 s on 8 vCPUs (AMD EPYC).", "ωB97X-D3(BJ) single points of a neutral and its cation, with the neutral's Hartree–Fock orbitals and G0W0 levels, in PySCF (14 atoms): 79 s on 4 vCPUs (Intel Xeon)."]}